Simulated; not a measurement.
{"formula": "C14H14ClNO6", "space_group": "P-1", "property": "band gap", "method": {"name": "HSE06, without phonons or spin–orbit coupling, but for the values that name the coupling", "program": "dft", "known_error": ""}, "notes": ["Coordinates of k are in the reciprocal axes of the conventional cell."], "values": {"band_gap_eV": 3.8, "gap_type": "indirect, but nearly direct", "valence_top_at": "zone-boundary point k = (0.5, 0, 0.5)", "conduction_bottom_at": "zone-boundary point k = (0.5, 0.5, 0.5)", "least_direct_gap_eV": 3.82, "least_direct_gap_at": "zone-boundary point k = (0.5, 0.5, 0.5)", "band_gap_with_spin_orbit_eV": 3.79}, "structure": {"cell": {"a": 5.487, "b": 8.973, "c": 14.724, "alpha": 74.04, "beta": 82.18, "gamma": 72.84}, "sites": [["C", "2i", 0.0287, 0.2595, 0.2363], ["C", "2i", 0.0832, 0.6637, 0.0882], ["C", "2i", 0.1899, 0.1728, 0.0308], ["C", "2i", 0.1991, 0.8089, 0.4432], ["C", "2i", 0.2405, 0.0209, 0.1097], ["C", "2i", 0.2737, 0.1363, 0.249], ["C", "2i", 0.2886, 0.8354, 0.5196], ["C", "2i", 0.2986, 0.3382, 0.5123], ["C", "2i", 0.3393, 0.6188, 0.8519], ["C", "2i", 0.3604, 0.7079, 0.3909], ["C", "2i", 0.3726, 0.0331, 0.1892], ["C", "2i", 0.3867, 0.3663, 0.588], ["C", "2i", 0.4375, 0.1249, 0.3236], ["C", "2i", 0.4577, 0.2385, 0.4577], ["H", "2i", 0.0029, 0.8644, 0.4246], ["H", "2i", 0.0644, 0.3338, 0.8542], ["H", "2i", 0.0611, 0.9904, 0.135], ["H", "2i", 0.1076, 0.5585, 0.0608], ["H", "2i", 0.1015, 0.393, 0.4946], ["H", "2i", 0.1619, 0.9104, 0.5618], ["H", "2i", 0.1697, 0.3004, 0.3651], ["H", "2i", 0.2633, 0.6633, 0.1111], ["H", "2i", 0.2637, 0.445, 0.6296], ["H", "2i", 0.2942, 0.5055, 0.8871], ["H", "2i", 0.3324, 0.0481, 0.742], ["H", "2i", 0.3661, 0.9236, 0.0804], ["H", "2i", 0.4343, 0.6558, 0.8987], ["H", "2i", 0.4558, 0.6063, 0.787], ["O", "2i", 0.0166, 0.8084, 0.0135], ["O", "2i", 0.052, 0.6365, 0.7191], ["O", "2i", 0.1064, 0.7461, 0.831], ["O", "2i", 0.3245, 0.2646, 0.0087], ["O", "2i", 0.3445, 0.9742, 0.6682], ["O", "2i", 0.3996, 0.0667, 0.8007], ["N", "2i", 0.3459, 0.2234, 0.382], ["Cl", "2i", 0.2384, 0.6703, 0.299]], "relaxed_in": "r²SCAN+rVV10", "starting_structure": "a measured one from the Crystallography Open Database"}, "ground_state": {"method": "r²SCAN+rVV10", "program": "dft", "energy_above_hull_meV_per_atom": 237, "band_gap_eV": 3.05, "magnetic_order": "none"}, "notes_on_the_results": {"notes": ["The gap with spin–orbit coupling is HSE06's, less the 0.01 eV that the coupling takes from the gap in r²SCAN on this structure.", "The remaining notes are on the crystal's structure and ground state.", "Its volume ends 5% smaller than in the measured structure from which it began. The calculation leaves out thermal and zero-point expansion."]}, "run_times": {"this_property": ["HSE06 single point with band energies (72 atoms, 8 k-points, bands at 4 k-points): 48 s on 32 vCPUs (Intel Xeon).", "r²SCAN single point, 2 runs (72 atoms): 14 s (24 k-points) and 52 s (64 k-points) on 16 vCPUs.", "r²SCAN single point with band energies, 2 runs (72 atoms, 24 k-points): 20 s (bands at 14 k-points) and 50 s (bands at 52 k-points) on 16 vCPUs (Intel Xeon).", "r²SCAN+SOC single point with band energies (72 atoms, 24 k-points, with a search for the band edges over many further k-points): 60 s on 16 vCPUs (Intel Xeon).", "Together these used 78 vCPU-minutes.", "Of these, the runs added for a study of the band edges with spin–orbit coupling (methods run: r²SCAN, r²SCAN+SOC) used 52 vCPU-minutes.", "A calculation may also rest on runs that weren't added for it."]}}